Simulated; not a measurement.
{"title": "Selective deposition: a molecule's loss from a full layer of MeSO₃H [methanesulfonic acid] on amorphous SiO₂ with 4.1 OH per nm², by heat", "notation": "A star marks what is bound to the surface. Where an atom or a bond is called the face's, it may be the layer's.", "scope": "Only a few sorts of loss were searched, and “the by-product” is whatever leaves the layer. The molecule's going back as it came isn't among them. A step that takes a proton of the face's was tried only for a molecule with one nearby. No other isomer of what leaves was searched.", "series": [{"series": "Selective deposition: a molecule's loss from a layer of MeSO₃H [methanesulfonic acid] on each surface, by heat", "what_changes": "the surface"}, {"series": "Selective deposition: a molecule's loss from a layer of each inhibitor on amorphous SiO₂ with 4.1 OH per nm², by heat", "what_changes": "the inhibitor"}], "method": {"slab": "The slab was cut from a glass that the learned potential PET-MAD-S 1.6 quenched from the melt, and that r²SCAN+rVV10 relaxed to zero stress. Its lower part is held, and the cut bonds there are capped with H or OH. That potential chose which silanols to condense, and annealed the top, and r²SCAN+rVV10 then chose among several forms. It carries a layer of CH₃SO₃ from MeSO₃H, held by O–Si bonds, in place of some of the face's OH (MeSO₃H + OH* → CH₃SO₃* + H₂O), with 5 in the cell, or 3.4 per nm². Learned potentials proposed that packing, and it's full by our own criterion. For each sort of loss up to three molecules were tried, from the half that the potential finds better held (or the nearest pairs, for a disulfide), and the easiest is given. A weaker one may go sooner, and the last ones later. For this record DFT relaxed all but the 34 held atoms of the slab's 131 (Si₂₉C₅H₂₂S₅O₇₀), in a periodic cell of 12.05 by 12.04 Å at 91° (1.45 nm²) that is 30 Å high.", "dft": "Plane-wave PAW DFT in our DFT code, with a cutoff of 540 eV (around which the plane waves fade out), the Γ point alone, Gaussian smearing of 0.01 eV and a dipole correction. Each gas is one molecule in a box, at the same cutoff. Structures were converged on r²SCAN+rVV10's own forces, to 0.03 eV/Å unless a doubt says otherwise, by our optimiser, in which a learned potential only chooses the next point. Each energy is then a single point with a search for lower electronic states, magnetic ones included. The values in HSE06-D3(BJ), optB88-vdW, rev-vdW-DF2 and ωB97M-V are such single points on r²SCAN+rVV10's structures, and not those methods' own minima or saddles. VASP 6.6.1 repeated r²SCAN+rVV10's single points, with its own PAW datasets and a cutoff of 600 eV.", "search_for_reactions": "The sorts of reaction were chosen by rule, from the molecule's groups and the face's sites. Each was searched with the potential PET-MAD (PET-MAD-S 1.6, learned from r²SCAN without spin), with D3(BJ) added, from many conformers at a few sites of each kind, by climbing from half-made bonds and by driving them. DFT followed the likeliest paths of the likeliest sorts, going by their tops and by how firmly their products are held. A product is its own path's, and a lower one may lie at another site. A saddle has a negative curvature in DFT, and was followed down on both sides. No barrier was searched for between the layer and a path's own start. A lower path, or another reaction altogether, may exist.", "warnings": "The optimiser's points go through the program's interface for dynamics, which can warn of a trajectory's energy whenever the search jumps to an unrelated structure. A real change of electronic state at a given structure shows against its single point, and is then listed as a doubt.", "states": "All of these are r²SCAN+rVV10's, unless a key names another method. An atom's number is its place in the cell, and a bonded neighbour is any atom within about 1.3 times the sum of the covalent radii, which at a saddle can be a mere contact. Energies count from the surface before the step, with any arriving gas far away. An imaginary wavenumber is from DFT's curvature along a direction that the optimiser's model gave, so its size is a lower limit. A slab's gap and edges are those of the whole thin slab at its k-points, surface states and underside included, so they aren't the material's own. Where a molecule has no bound empty level, its LUMO is a state of its box. The dipole is the whole cell's, and is positive where its positive end is on top. Lists of vibrations hold the other atoms still, and so can give a smaller imaginary one. Positions are those of the molecule and the atoms that hold it, with the vacuum along +z."}, "known_errors": ["This method's transition states missed our check against measurements: r²SCAN+rVV10 put 18 of 19, mostly of small molecules on silicon and metals, lower against the gas than experiments do, and was off by 0.38 eV on average (76% of their mean size, or 3.7 decades in a rate at 250 °C), and rev-vdW-DF2 by 0.30 eV (59%). A second check judged r²SCAN+rVV10's mean errors by pass marks that we fixed beforehand. Its measurements are mostly of small molecules, and its desorptions mostly of weakly bound ones, near 200 K. The 55 free-energy barriers to desorption from metals were 22% off, mostly too high, which passes, but is no better than guessing one value for all (rev-vdW-DF2 was 30% off, mostly too low, and misses). Without Au and Ag r²SCAN+rVV10's error is 32%, which would miss. The 31 on bare oxides and graphite were 18% off, which passes (rev-vdW-DF2 was 29% off, and misses). The 20 prefactors of desorption were 1.5 decades off, mostly too high, which only just passes, but is no better than guessing one value for all. The 16 free-energy barriers to a first reaction on metals were 26% off, mostly too low, which misses (rev-vdW-DF2 was 26% off, mostly too low, and misses). The 14 free-energy barriers to a layer's decomposition on metals were 51% off, mostly too high, which misses, and is no better than guessing one value for all (rev-vdW-DF2 was 50% off, and misses). The worst was four times too high, in a perfect layer that left its fragments no free site, and 3 more layers gave no value. The 10 chances that a precursor reacts at a collision were 4.2 decades off, too high in 8, which misses, and is no better than guessing one value for all (rev-vdW-DF2 was 4.0 decades off, too high in 8, and misses). About half of those references are our estimates from the dose that saturates a face, whereas the calculation is for its best site. The 12 chances that H₂ or CH₄ reacts at a collision with a metal were 1.6 decades off, too high in 12, which passes (rev-vdW-DF2 was 1.0 decades off, too high in 10, and passes). The 43 full layers' densities were 27% off, which misses. On metals the outcome was right for 42 of 43 molecules that react on heating, and 18 of 27 that leave whole, which misses. Another 5 of its slowest cases hadn't ended. No rate was checked for a precursor of Mo, Ru or Hf, on a native oxide, or for any precursor on a layer.", "Outside the rates, energies are electronic ones, extrapolated to no smearing, with no zero-point, thermal or entropy terms and no spin–orbit coupling. They hold for this slab and coverage, and the slab's size wasn't varied for this case.", "The layer is one small, perfect patch, and its neighbours' rearranging adds noise to every energy. A molecule beside a gap, a step or an earlier loss may go much sooner. One that has made further bonds to the face or to its neighbours, which this layer leaves out, may go much later.", "These are calculated steps on ideal slabs, and no forecast of whether or where a film grows, even where the methods agree. A rule that we built on such steps called 22 of 50 published cases of selective deposition rightly (44%), where always saying “no selectivity” gets 25.", "The SiO₂ slab isn't in its lowest form. The values here count from the slab as it was prepared, unless they say otherwise."], "doubts": ["This is one patch of 1.5 nm² of one glass, whose sites differ from each other and from other patches'. It has strained small rings, and hollows about 5 Å deep.", "Some of these results are doubtful; see the notes after them."], "reactions": [{"sort": "leaving with a proton of the face's", "equation": "CH₃O₃S* + H* → MeSO₃H", "reacting_bonds": {"where_the_path's_search_began": "with the proton of an OH bonded to one Si, for the first molecule that was tried", "bonds_to_form": ["H91–O118", "O90–Si74"], "bonds_to_break": ["O90–H91", "O119–Si74"]}, "outcome": "One saddle was found on the path. After that the atoms had to be dragged into the product's bonding, and fell out of it when they were let go, so the path's end is no minimum. The path's end lies 0.36 eV above the saddle, so the whole step needs more than its barrier.", "doubts": ["Some of these results are doubtful; see the notes after them."], "values": [{"quantity": "energy of the highest saddle, from the surface before it", "eV": {"r²SCAN+rVV10": 1.07, "HSE06-D3(BJ)": 1.12, "optB88-vdW": 1.0, "rev-vdW-DF2": 0.94, "ωB97M-V": 1.11, "r²SCAN+rVV10 in VASP": 1.08}, "agreement": "The slab's 5 methods with dispersion agree on the sign, and span 0.18 eV, or 17% of r²SCAN+rVV10's value."}, {"quantity": "reaction energy with the by-product in the gas, from the surface before it", "eV": {"r²SCAN+rVV10": 1.88, "HSE06-D3(BJ)": 1.91, "optB88-vdW": 1.84, "rev-vdW-DF2": 1.63, "ωB97M-V": 1.87, "r²SCAN+rVV10 in VASP": 1.91}, "agreement": "The slab's 5 methods with dispersion agree on the sign, and span 0.28 eV, or 15% of r²SCAN+rVV10's value."}], "notes": ["Where two minima follow each other on the path, the saddle between them wasn't located. They can differ in conformation or in bonding."], "states": [{"state": "the path's start", "is": "a minimum", "energy_eV": 0.54, "lengths_Å": {"H91–O118": 3.43, "O90–Si74": 3.01, "O90–H91": 0.98, "O119–Si74": 1.62}}, {"state": "the saddle", "is": "a saddle", "energy_eV": 1.07, "lengths_Å": {"H91–O118": 1.22, "O90–Si74": 2.02, "O90–H91": 1.19, "O119–Si74": 1.79}, "angles_deg": {"O90–H91–O118": 166, "H91–O90–Si74": 103, "O119–Si74–O90": 87}, "imaginary_wavenumber_per_cm": 360, "bonded_neighbours_Å": {"Si74": "O78 1.68, O77 1.69, O63 1.71, O119 1.79, O126 1.99, O90 2.02", "O90": "H91 1.19, Si72 1.64, Si74 2.02", "H91": "O90 1.19, O118 1.22", "O118": "H91 1.22, S117 1.50", "O119": "S117 1.52, Si74 1.79"}, "bader_charges_e": {"Si74": 3.36, "O90": -1.55, "H91": 0.64, "O118": -1.36, "O119": -1.49}, "gap_eV": {"r²SCAN+rVV10": 5.89, "HSE06-D3(BJ)": 7.01}, "dipole_e_Å": -0.66, "other_bonds_since_the_reactants": "Si74–O126 formed"}, {"state": "intermediate 1", "is": "a minimum", "energy_eV": 0.65, "lengths_Å": {"H91–O118": 1.01, "O90–Si74": 1.77, "O90–H91": 2.94, "O119–Si74": 1.88}, "other_bonds_since_the_reactants": "Si74–O126 formed"}, {"state": "the path's end", "is": "no minimum, but the point to which the atoms were dragged", "energy_eV": 1.43, "lengths_Å": {"H91–O118": 0.98, "O90–Si74": 1.76, "O90–H91": 4.86, "O119–Si74": 4.0}, "other_bonds_since_the_reactants": "Si74–O126 formed"}, {"state": "the surface after the step", "is": "a minimum", "lengths_Å": {"O90–Si74": 1.75}, "bonded_neighbours_Å": {"Si74": "O78 1.66, O63 1.66, O77 1.73, O90 1.75, O126 1.83", "O90": "Si72 1.59, Si74 1.75"}, "bader_charges_e": {"Si74": 3.36, "O90": -1.66}, "gap_eV": {"r²SCAN+rVV10": 5.84, "HSE06-D3(BJ)": 6.96}, "band_edges_from_the_vacuum_eV": {"r²SCAN+rVV10": {"highest_filled": -7.73, "lowest_empty": -1.89}, "HSE06-D3(BJ)": {"highest_filled": -8.62, "lowest_empty": -1.66}}, "dipole_e_Å": -0.41, "other_bonds_since_the_reactants": "Si74–O126 formed"}, {"state": "the leaving gas", "is": "a molecule of CH₄SO₃", "lengths_Å": {"H91–O118": 0.97}, "bonded_neighbours_Å": {"H91": "O118 0.97", "O118": "H91 0.97, S117 1.61", "O119": "S117 1.43"}, "bader_charges_e": {"H91": 0.62, "O118": -1.24, "O119": -1.38}, "homo_lumo_gap_eV": {"r²SCAN+rVV10": 7.48, "HSE06-D3(BJ)": 8.06}}], "vibrations_at_its_top": {"method": "r²SCAN+rVV10, harmonic, with imaginary wavenumbers written as negative", "moving_atoms": "CH4O4SSi", "zero_point_energy_less_the_reactants_eV": -0.12, "wavenumbers_per_cm": [3178, 3163, 3057, 1621, 1444, 1436, 1369, 1346, 1263, 1162, 1033, 983, 982, 795, 773, 699, 654, 595, 535, 526, 492, 478, 398, 389, 333, 260, 199, 185, 184, 91, 75, 64, -225]}, "positions_Å": {"the saddle": "O63 6.97 2.86 13.37; Si72 8.41 5.42 14.48; Si74 7.40 2.27 14.91; O77 6.19 1.10 14.98; O78 8.64 1.20 14.53; O90 8.64 3.86 14.93; H91 8.89 3.99 16.08; C116 9.32 1.98 18.71; S117 8.13 2.93 17.84; O118 8.85 4.13 17.30; O119 7.80 2.06 16.64; O120 7.02 3.23 18.67; H121 10.22 1.91 18.10; H122 8.88 1.01 18.90; H123 9.53 2.52 19.63; O126 6.12 3.59 15.65", "the surface after the step": "O63 6.87 2.85 13.20; Si72 8.50 5.30 14.51; Si74 7.47 2.39 14.69; O77 6.29 1.16 14.94; O78 8.68 1.26 14.82; O90 8.61 3.73 14.71; O126 6.48 3.35 15.89"}, "notes_on_the_results": {"doubts": ["The path's start lies 0.54 eV above the surface before the step. No path up to it was converged, so a higher saddle may lie there."]}}], "rates": {"about": "Rates are by transition-state theory, from each named method's energies on r²SCAN+rVV10's structures, with a value for each temperature. The spread is the range of the methods' logarithms. rev-vdW-DF2 and optB88-vdW are close kin, so their agreement shows little. Gases are ideal, with their translation, rigid rotation, symmetry number and spin. Calculated vibrations are r²SCAN+rVV10's harmonic ones, of the whole molecule and of the surface's light atoms that it engages. A small imaginary one counts as real, and any under 50 cm⁻¹ is raised to that. Every site is taken to cover 0.2 nm², to match the calculated one, to ignore its neighbours and to trap each molecule that strikes it while it's empty. Desorption follows from that by detailed balance. “At once” marks a constant over kT/h, about 10¹³ s⁻¹, where this theory fails and no spread is given. A reaction's rate is how fast an unreacted site is converted for good, if that were its only reaction. A layer's group that leaves as a molecule counts as lost only once it's in the gas. Tunnelling, other conformers and a weakly bound molecule's free gliding are left out, so the spread isn't the whole error. These are single steps on an ideal face, and not rates of growth.", "celsius": [150, 250, 350, 450], "reactions": [{"equation": "CH₃O₃S* + H* → MeSO₃H", "vibrations": "calculated", "over_its_transition_state": {"log10_prefactor_per_second_at_250_C": 12.5, "arrhenius_activation_energy_eV_at_250_C": {"r²SCAN+rVV10": 0.96, "rev-vdW-DF2": 0.83, "optB88-vdW": 0.89, "HSE06-D3(BJ)": 1.01, "ωB97M-V": 1.0}, "log10_rate_constant_per_second": {"r²SCAN+rVV10": [1.1, 3.3, 4.8, 5.8], "rev-vdW-DF2": [2.6, 4.5, 5.8, 6.7], "optB88-vdW": [1.9, 4.0, 5.3, 6.3], "HSE06-D3(BJ)": [0.4, 2.7, 4.3, 5.4], "ωB97M-V": [0.6, 2.9, 4.5, 5.6], "spread": [2.2, 1.8, 1.5, 1.3]}}, "log10_rate_per_site_per_second": {"r²SCAN+rVV10": [-3.0, 1.0, 3.7, 5.4], "rev-vdW-DF2": [-0.1, 3.4, 5.5, 6.6], "optB88-vdW": [-2.6, 1.4, 4.0, 5.8], "HSE06-D3(BJ)": [-3.4, 0.7, 3.4, 5.1], "ωB97M-V": [-2.9, 1.1, 3.7, 5.3], "spread": [3.3, 2.7, 2.1, 1.5]}}]}, "notes_on_the_results": {"doubts": ["The step CH₃O₃S* + H* → MeSO₃H uses up a cell's 1 remaining acidic H, so by itself it can take at most 1 of its 5 molecules, and only thins the layer.", "The layer is crowded, in that its weakest molecule gains 0.5 eV less than a lone one in r²SCAN+rVV10. Any one molecule's loss can relieve that, so a fast loss may only thin the layer."]}, "run_times": ["r²SCAN+rVV10 relaxation in our DFT code, with the learned potential PET-MAD choosing the steps, 2 runs (122 to 131 atoms): 69 to 71 s each on 16 vCPUs (AMD EPYC).", "r²SCAN+rVV10 single point in our DFT code, with a search for lower electronic states, 6 runs (122 to 131 atoms): 53 to 101 s each on 16 vCPUs (AMD EPYC).", "search for the step's paths with the learned potential PET-MAD and D3(BJ) (131 atoms): 4,238 s on 32 vCPUs (AMD EPYC).", "r²SCAN+rVV10 search for saddles and their ends in our DFT code, with the learned potential PET-MAD choosing the steps (131 atoms): 861 s on 16 vCPUs (AMD EPYC).", "r²SCAN+rVV10 relaxation of a molecule in our DFT code, with the learned potential PET-MAD choosing the steps (9 atoms): 26 s on 8 vCPUs (AMD EPYC).", "r²SCAN+rVV10 single point of a molecule in our DFT code, with a search for lower electronic states (9 atoms): 25 s on 8 vCPUs (AMD EPYC).", "rev-vdW-DF2 single point of a molecule in our DFT code, with a search for lower electronic states (9 atoms): 20 s on 8 vCPUs (AMD EPYC).", "optB88-vdW single point of a molecule in our DFT code, with a search for lower electronic states (9 atoms): 21 s on 8 vCPUs (AMD EPYC).", "HSE06-D3(BJ) single point of a molecule in our DFT code, with a search for lower electronic states (9 atoms): 23 s on 8 vCPUs (AMD EPYC).", "ωB97M-V single point of a molecule in our DFT code, with a search for lower electronic states (9 atoms): 59 s on 8 vCPUs (AMD EPYC).", "rev-vdW-DF2 single point in our DFT code, with a search for lower electronic states (131 atoms): 57 s on 16 vCPUs (AMD EPYC).", "optB88-vdW single point in our DFT code, with a search for lower electronic states (131 atoms): 64 s on 16 vCPUs (AMD EPYC).", "HSE06-D3(BJ) single point in our DFT code, with a search for lower electronic states (131 atoms): 13 s on one H200.", "ωB97M-V single point in our DFT code, with a search for lower electronic states (131 atoms): 34 s on one H200.", "rev-vdW-DF2 single points on 2 structures in our DFT code, with a search for lower electronic states (131 atoms): 98 s on 16 vCPUs (AMD EPYC).", "optB88-vdW single points on 2 structures in our DFT code, with a search for lower electronic states (131 atoms): 116 s on 16 vCPUs (AMD EPYC).", "HSE06-D3(BJ) single points on 2 structures in our DFT code, with a search for lower electronic states (131 atoms): 361 s on 16 vCPUs (AMD EPYC).", "ωB97M-V single points on 2 structures in our DFT code, with a search for lower electronic states (131 atoms): 1,255 s on 16 vCPUs (AMD EPYC).", "r²SCAN+rVV10 force constants by finite differences in our DFT code, 3 runs (122 to 131 atoms): 134 to 1,367 s each on 16 vCPUs (AMD EPYC, Intel Xeon).", "r²SCAN+rVV10 force constants by finite differences in our DFT code (9 atoms): 201 s on 8 vCPUs (AMD EPYC)."]}